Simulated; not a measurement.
{"formula": "HfSiO4", "space_group": "I4_1/amd", "property": "a dopant's or impurity's charge states, levels and formation energy", "of": {"defect": "As on O's site"}, "series": ["Guests on O's site in HfSiO4 (I4_1/amd)", "As on O's site in different crystals"], "results": {"r²SCAN": {"method": {"name": "r²SCAN supercell at one k-point, searched from several starting structures in PBEsol, with more supplied afterwards, corrected for its size, and set against HSE06's band edges, with the energies of the states that are stable or nearly so from a larger supercell of 252 atoms", "program": "VASP 6.6.1 for the supercells and the alignment of the band edges, and our DFT code for the host's permittivities, gap in HSE06 and competing phases, with our own scripts for the search, the relaxations and the size correction", "known_error": "As it's run here, 23 levels of single acceptors were 0.20 eV from measured ones on average, or 48% of their mean depth, and mostly too deep. It gave no value for 1 more, which may be the harder ones. The tests of the method as it's run here weren't blind: the calculation, and our rules for which values count, were refined after results on those cases had been seen, though nothing was fitted to them. With earlier builds and no larger supercell, a blind test missed our pass mark on 15 acceptors, whose depths were 0.20 eV from measured ones on average (75% of the mean depth), and mostly too large. Formation energies were checked only for 8 interstitial 3d metals in Si, and were 0.43 eV (16%) from measured ones on average, and mostly too low.", "formation_energies": "They are VASP's, all lowered by 0.04 eV, which is our DFT code's difference from it on single points at a charge of 0, each with its own elements. That is because VASP's PAW files here are lighter. At a charge of +7 the shifted energy still lies about 0.28 eV above our DFT code's."}, "values": {"host_band_gap_in_HSE06_eV": 7.25, "stable_charges": [7, 5, 3, 2, 1, 0, -1], "transition_levels": [{"charges": "+7/+5", "above_valence_band_eV": 0.17, "below_conduction_band_eV": 7.07}, {"charges": "+5/+3", "above_valence_band_eV": 2.51, "below_conduction_band_eV": 4.74}, {"charges": "+3/+2", "above_valence_band_eV": 2.72, "below_conduction_band_eV": 4.52}, {"charges": "+2/+1", "above_valence_band_eV": 2.74, "below_conduction_band_eV": 4.51}, {"charges": "+1/0", "above_valence_band_eV": 3.2, "below_conduction_band_eV": 4.04}, {"charges": "0/-1", "above_valence_band_eV": 4.31, "below_conduction_band_eV": 2.94}], "formation_energy_with_fermi_level_at_valence_band_top_eV": {"+7": -8.51, "+5": -8.17, "+4": -5.5, "+3": -3.16, "+2": -0.43, "0": 5.5, "-1": 9.81}, "formation_energy_with_fermi_level_in_mid_gap_eV": 5.5, "growth_for_these_energies": {"favours_the_defect": "most", "chemical_potentials_from_elements_at_0_K_eV": {"As": 0.0, "O": -4.47}, "in_equilibrium_with": ["solid SiAs₂ from the Materials Project", "solid HfAs₂ from the Materials Project"]}, "unpaired_electrons": {"+7": 0, "+5": 0, "+3": 0, "+2": 1, "+1": 0, "0": 1, "-1": 0}}, "bader_charges": {"method": "Bader's partition of r²SCAN's density in our DFT code, on VASP's structures and spins, in units of e. They are usually much smaller than formal charges.", "by_the_cell's_charge": {"+7": {"guest": 2.88, "atom_that_it_replaces": -1.53, "nearest_neighbours": [{"element": "O", "count": 6, "mean_charge": -1.4, "in_the_perfect_crystal": -1.53}]}, "+5": {"guest": 1.78, "atom_that_it_replaces": -1.53, "nearest_neighbours": [{"element": "O", "count": 3, "mean_charge": -1.38, "in_the_perfect_crystal": -1.53}]}, "+3": {"guest": 0.56, "atom_that_it_replaces": -1.53, "nearest_neighbours": [{"element": "O", "count": 2, "mean_charge": -1.43, "in_the_perfect_crystal": -1.53}]}, "+2": {"guest": -0.03, "atom_that_it_replaces": -1.53, "nearest_neighbours": [{"element": "Si", "count": 1, "mean_charge": 3.19, "in_the_perfect_crystal": 3.32}, {"element": "O", "count": 1, "mean_charge": -1.43, "in_the_perfect_crystal": -1.53}]}, "+1": {"guest": -0.5, "atom_that_it_replaces": -1.53, "nearest_neighbours": [{"element": "Si", "count": 1, "mean_charge": 3.17, "in_the_perfect_crystal": 3.32}, {"element": "O", "count": 1, "mean_charge": -1.44, "in_the_perfect_crystal": -1.53}]}, "0": {"guest": -1.04, "atom_that_it_replaces": -1.53, "nearest_neighbours": [{"element": "Hf", "count": 2, "in_the_perfect_crystal": 2.81}, {"element": "Si", "count": 1, "mean_charge": 3.19, "in_the_perfect_crystal": 3.32}]}, "−1": {"guest": -1.53, "atom_that_it_replaces": -1.53, "nearest_neighbours": [{"element": "Hf", "count": 2, "mean_charge": 2.6, "in_the_perfect_crystal": 2.81}, {"element": "Si", "count": 1, "mean_charge": 3.13, "in_the_perfect_crystal": 3.32}]}}}, "second_code": {"method": "Our DFT code repeated the stable states in r²SCAN as single points on VASP's structures and spins, with its own PAW files and its own energies of the elements. It then searched each for a lower electronic state, with the spin free and the atoms held. The structures, the band edges, any change in a larger supercell and any hydrogen-like estimate are taken from the first calculation, so those aren't checked.", "levels_above_valence_band": {"(+7/+5)": {"VASP_eV": 0.17, "dft_eV": 0.18, "difference_as_percent_of_the_gap": 0.1}, "(+5/+3)": {"VASP_eV": 2.51, "dft_eV": 2.58, "difference_as_percent_of_the_gap": 1.0}, "(+3/+2)": {"VASP_eV": 2.72, "dft_eV": 2.75, "difference_as_percent_of_the_gap": 0.5}, "(+2/+1)": {"VASP_eV": 2.74, "dft_eV": 2.76, "difference_as_percent_of_the_gap": 0.3}, "(+1/0)": {"VASP_eV": 3.2, "dft_eV": 3.25, "difference_as_percent_of_the_gap": 0.7}, "(0/−1)": {"VASP_eV": 4.31, "dft_eV": 4.29, "difference_as_percent_of_the_gap": -0.2}}, "formation_energy_from_the_elements_in_mid_gap": {"VASP_eV": 10.01, "dft_eV": 9.97, "difference_as_percent": -0.4}, "search_by_charge": {"+7": "It found no state more than 0.05 eV lower.", "+5": "It found no state more than 0.05 eV lower.", "+3": "It found no state more than 0.05 eV lower.", "+2": "It found no state more than 0.05 eV lower.", "+1": "It found no state more than 0.05 eV lower.", "0": "It found no state more than 0.05 eV lower.", "−1": "It found no state more than 0.05 eV lower."}}, "g0w0": {"method": "Our DFT code ran G₀W₀ from r²SCAN, without spin–orbit coupling, on the host's own cell, with a k-mesh of 3×3×3, and on the defect's closed shells, with the supercell's 96 sites and one k-point. A closed shell's quasiparticle gives the level with the atoms held, and our own code corrects that for the cell's size, taking its charge as a point. VASP's energy of the relaxation that follows is added where an electron leaves, and subtracted where one arrives. A level that takes several electrons at once is the mean of its steps. These levels weren't converged in the cell's size or checked against measurements, and a d or f level can depend strongly on the functional from which G₀W₀ starts.", "host's_gap_eV": 8.12, "levels": {"(+5/+3)": {"r²SCAN's_level_as_percent_of_HSE06's_gap": 35, "G₀W₀'s_level_above_its_valence_band_eV": 2.82, "as_percent_of_its_gap": 35, "steps": [{"from_charge": 5, "to_charge": 4, "change_in_a_larger_supercell_eV": 0.5}, {"from_charge": 3, "to_charge": 4, "change_in_a_larger_supercell_eV": -0.34}]}, "(+3/+2)": {"r²SCAN's_level_as_percent_of_HSE06's_gap": 38, "G₀W₀'s_level_above_its_valence_band_eV": 3.22, "as_percent_of_its_gap": 40, "steps": [{"from_charge": 3, "to_charge": 2, "change_in_a_larger_supercell_eV": -0.04}]}, "(+2/+1)": {"r²SCAN's_level_as_percent_of_HSE06's_gap": 38, "G₀W₀'s_level_above_its_valence_band_eV": 3.06, "as_percent_of_its_gap": 38, "steps": [{"from_charge": 1, "to_charge": 2, "change_in_a_larger_supercell_eV": -0.04}]}, "(+1/0)": {"r²SCAN's_level_as_percent_of_HSE06's_gap": 44, "G₀W₀'s_level_above_its_valence_band_eV": 3.73, "as_percent_of_its_gap": 46, "steps": [{"from_charge": 1, "to_charge": 0, "change_in_a_larger_supercell_eV": -0.15}]}, "(0/−1)": {"r²SCAN's_level_as_percent_of_HSE06's_gap": 59, "G₀W₀'s_level_above_its_valence_band_eV": 4.78, "as_percent_of_its_gap": 59, "steps": [{"from_charge": -1, "to_charge": 0, "change_in_a_larger_supercell_eV": 0.05}]}}}}, "HSE06": {"method": {"name": "HSE06 supercell at one k-point, with the atoms relaxed from where r²SCAN left them after a search in PBEsol, and also from where the other hybrid did, and from the structures that were supplied afterwards, and corrected for its size, with r²SCAN's changes of energy in a larger supercell of 252 atoms", "program": "Our DFT code, after the semilocal runs in VASP 6.6.1, with our own scripts for the search, the relaxations and the size correction", "known_error": "As it's run here, 22 levels of single acceptors were 0.12 eV from measured ones on average, or 29% of their mean depth. It gave no value for 2 more, which may be the harder ones. The tests of the method as it's run here weren't blind: the calculation, and our rules for which values count, were refined after results on those cases had been seen, though nothing was fitted to them."}, "values": {"host_band_gap_eV": 7.25, "stable_charges": [7, 5, 3, 1, 0, -1], "further_charges_may_be_stable": true, "transition_levels": [{"charges": "+7/+5", "above_valence_band_eV": 0.27, "below_conduction_band_eV": 6.97}, {"charges": "+5/+3", "above_valence_band_eV": 2.66, "below_conduction_band_eV": 4.59}, {"charges": "+3/+1", "below_conduction_band_eV": 4.45}, {"charges": "+1/0", "above_valence_band_eV": 3.41, "below_conduction_band_eV": 3.84}, {"charges": "0/-1", "above_valence_band_eV": 4.3, "below_conduction_band_eV": 2.94}], "capture_of_a_carrier": {"charge_before": -1, "captures": "hole", "zero_phonon_line_eV": 4.3, "mean_phonon_energy_meV": 65, "huang_rhys_factor": null, "classical_barrier_to_nonradiative_capture_eV": 2.43, "emission_peak_if_radiative_eV": 3.23, "emission_width_at_300_K_eV": 0.67}}}, "DD-RSH-CAM": {"method": {"name": "DD-RSH-CAM supercell at one k-point, with the atoms relaxed from where r²SCAN left them after a search in PBEsol, and also from where the other hybrid did, and from the structures that were supplied afterwards, and corrected for its size, with r²SCAN's changes of energy in a larger supercell of 252 atoms", "program": "Our DFT code, after the semilocal runs in VASP 6.6.1, with our own scripts for the search, the relaxations and the size correction", "known_error": "As it's run here, 20 levels of single acceptors were 0.53 eV from measured ones on average, or 122% of their mean depth, and mostly too deep. We count that as a miss. It gave no value for 4 more, which may be the harder ones. The tests of the method as it's run here weren't blind: the calculation, and our rules for which values count, were refined after results on those cases had been seen, though nothing was fitted to them."}, "values": {"host_band_gap_eV": 8.89, "stable_charges": [7, 5, 3, 1, 0, -1], "transition_levels": [{"charges": "+7/+5", "above_valence_band_eV": 1.48, "below_conduction_band_eV": 7.41}, {"charges": "+5/+3", "above_valence_band_eV": 3.78, "below_conduction_band_eV": 5.12}, {"charges": "+3/+1", "above_valence_band_eV": 3.89, "below_conduction_band_eV": 5.0}, {"charges": "+1/0", "above_valence_band_eV": 4.42, "below_conduction_band_eV": 4.48}, {"charges": "0/-1", "above_valence_band_eV": 5.43, "below_conduction_band_eV": 3.47}], "capture_of_a_carrier": {"charge_before": -1, "captures": "hole", "zero_phonon_line_eV": 5.43, "mean_phonon_energy_meV": 67, "huang_rhys_factor": 16.4, "classical_barrier_to_nonradiative_capture_eV": 4.3, "emission_peak_if_radiative_eV": 4.33, "emission_width_at_300_K_eV": 0.69}}}}, "formation_energy_from_the_elements_in_mid_gap": {"about": "The guest comes from its element at 0 K, and any atom that it replaces returns to its own, so no compound limits their chemical potentials. The Fermi level is in the middle of HSE06's gap, and each method has its own lowest charge there. The elements have r²SCAN's structures and magnetic orders in each method, but for weak moments and moves worth under 0.05 eV, and any change that r²SCAN found in a larger supercell is added in each. Unless it's noted otherwise, the r²SCAN and rev-vdW-DF2 values are VASP's, shifted by our DFT code's difference from it on single points in r²SCAN. The HSE06 value comes from the same code and supercells as its levels, with no dispersion forces. The rev-vdW-DF2 value comes from single points in VASP on r²SCAN's structures and spins, at each charge within 0.5 eV of the lowest in r²SCAN. HSE06's and rev-vdW-DF2's formation energies haven't been checked against measurements.", "r²SCAN": {"program": "VASP, shifted towards our DFT code", "charge": 0, "energy_eV": 9.97}, "HSE06": {"program": "our DFT code", "charge": 0, "energy_eV": 9.88, "by_charge_with_fermi_level_at_valence_band_top_eV": {"+7": -4.97, "+5": -4.43, "+3": 0.89, "+1": 6.47, "0": 9.88, "−1": 14.18}}, "rev-vdW-DF2": {"program": "VASP, shifted towards our DFT code", "charge": 0, "energy_eV": 10.0}, "agreement": {"on_the_sign": "they agree", "spread_eV": 0.12, "spread_as_percent_of_the_mean_size": 1}}, "explaining_quantities": {"about": "These are for the first supercell, and the charges that came out stable, except those whose energy is only an estimate. Each functional relaxes from the last one's structure, and stops once it's predicted to gain under 8 meV more (16 in r²SCAN, after its first step), so distances may be a few hundredths of an Å off its own minimum, or still the last one's. One k-point can split bonds that should be equal, by as much as 6% for a soft centre in a narrow gap, and so a splitting of that size doesn't show a real distortion. A guest's move off its site may be false too. Orbitals are Kohn–Sham ones at the supercell's one k-point, which misses the band edges, and count from that functional's own valence-band top with no correction for the cell's charge, so they aren't transition levels. The nearest atoms needn't all be bonded.", "host_band_edges_on_r²SCAN's_structure_with_the_mean_potentials_aligned": {"r²SCAN": {"valence_band_top_eV": 0.0, "conduction_band_bottom_eV": 5.95}, "HSE06": {"valence_band_top_eV": -0.82, "conduction_band_bottom_eV": 6.43}}, "host_static_permittivity_in_r²SCAN_principal_values": [11.6, 11.6, 11.6], "r²SCAN": {"moments_and_shares": "within VASP's atomic spheres", "nearest_atoms_of_the_replaced_atom_Å": {"Si": [1.63]}, "by_charge": {"+7": {"nearest_atoms_Å": {"O": [1.82, 1.84, 1.9, 1.93]}, "guest_off_its_site_Å": 1.57, "largest_move_of_a_host_atom_Å": 1.88, "the_cell's_moment_μB": 0, "highest_filled_orbital": {"eV": 0.02, "percent_on_the_guest": 0}, "lowest_empty_orbital": {"eV": 3.66, "percent_on_the_guest": 37}}, "+5": {"nearest_atoms_Å": {"O": [1.84, 1.91]}, "guest_off_its_site_Å": 1.39, "largest_move_of_a_host_atom_Å": 1.48, "the_cell's_moment_μB": 0, "highest_filled_orbital": {"eV": -0.06, "percent_on_the_guest": 0}, "lowest_empty_orbital": {"eV": 4.3, "percent_on_the_guest": 35}}, "+3": {"nearest_atoms_Å": {"O": [1.95, 2.31], "Si": [2.29]}, "guest_off_its_site_Å": 1.15, "largest_move_of_a_host_atom_Å": 0.48, "the_cell's_moment_μB": 0, "highest_filled_orbital": {"eV": 0.95, "percent_on_the_guest": 31}, "lowest_empty_orbital": {"eV": 3.99, "percent_on_the_guest": 41}}, "+2": {"nearest_atoms_Å": {"O": [1.89], "Si": [2.21]}, "guest_off_its_site_Å": 0.93, "largest_move_of_a_host_atom_Å": 0.58, "the_cell's_moment_μB": 1, "moment_on_the_guest_μB": 0.35, "highest_filled_orbital": {"eV": 1.58, "percent_on_the_guest": 42}, "lowest_empty_orbital": {"eV": 2.92, "percent_on_the_guest": 45}}, "+1": {"nearest_atoms_Å": {"O": [1.95], "Si": [2.17]}, "guest_off_its_site_Å": 0.79, "largest_move_of_a_host_atom_Å": 0.64, "the_cell's_moment_μB": 0, "highest_filled_orbital": {"eV": 2.0, "percent_on_the_guest": 42}, "lowest_empty_orbital": {"eV": 4.05, "percent_on_the_guest": 38}}, "0": {"nearest_atoms_Å": {"Si": [2.1], "Hf": [2.43, 2.58]}, "guest_off_its_site_Å": 0.32, "largest_move_of_a_host_atom_Å": 0.47, "the_cell's_moment_μB": 1, "moment_on_the_guest_μB": 0.4, "highest_filled_orbital": {"eV": 2.26, "percent_on_the_guest": 41}, "lowest_empty_orbital": {"eV": 3.6, "percent_on_the_guest": 56}}, "-1": {"nearest_atoms_Å": {"Si": [2.08], "Hf": [2.4, 2.58]}, "guest_off_its_site_Å": 0.66, "largest_move_of_a_host_atom_Å": 0.47, "the_cell's_moment_μB": 0, "highest_filled_orbital": {"eV": 2.94, "percent_on_the_guest": 50}, "lowest_empty_orbital": {"eV": 5.95, "percent_on_the_guest": 0}}}}, "HSE06": {"moments_and_shares": "Hirshfeld's and Voronoi's, in our DFT code", "nearest_atoms_of_the_replaced_atom_Å": {"Si": [1.62]}, "by_charge": {"+7": {"nearest_atoms_Å": {"O": [1.82, 1.84, 1.89, 1.92]}, "guest_off_its_site_Å": 1.57, "largest_move_of_a_host_atom_Å": 1.89, "the_cell's_moment_μB": 0, "highest_filled_orbital": {"eV": 0.03, "percent_on_the_guest": 0}, "lowest_empty_orbital": {"eV": 5.27, "percent_on_the_guest": 28}}, "+5": {"nearest_atoms_Å": {"O": [1.89]}, "guest_off_its_site_Å": 1.39, "largest_move_of_a_host_atom_Å": 1.51, "the_cell's_moment_μB": 0, "highest_filled_orbital": {"eV": -0.05, "percent_on_the_guest": 0}, "lowest_empty_orbital": {"eV": 5.6, "percent_on_the_guest": 35}}, "+3": {"nearest_atoms_Å": {"O": [1.91]}, "guest_off_its_site_Å": 1.16, "largest_move_of_a_host_atom_Å": 0.49, "the_cell's_moment_μB": 0, "highest_filled_orbital": {"eV": 1.27, "percent_on_the_guest": 34}, "lowest_empty_orbital": {"eV": 5.36, "percent_on_the_guest": 38}}, "+1": {"nearest_atoms_Å": {"O": [1.92], "Si": [2.17]}, "guest_off_its_site_Å": 0.81, "largest_move_of_a_host_atom_Å": 0.65, "the_cell's_moment_μB": 0, "highest_filled_orbital": {"eV": 2.4, "percent_on_the_guest": 48}, "lowest_empty_orbital": {"eV": 5.4, "percent_on_the_guest": 37}}, "0": {"nearest_atoms_Å": {"Si": [2.1], "Hf": [2.43, 2.56]}, "guest_off_its_site_Å": 0.29, "largest_move_of_a_host_atom_Å": 0.48, "the_cell's_moment_μB": 1, "moment_on_the_guest_μB": 0.62, "highest_filled_orbital": {"eV": 2.61, "percent_on_the_guest": 48}, "lowest_empty_orbital": {"eV": 4.72, "percent_on_the_guest": 55}}, "-1": {"nearest_atoms_Å": {"Si": [2.06], "Hf": [2.43, 2.56]}, "guest_off_its_site_Å": 0.67, "largest_move_of_a_host_atom_Å": 0.48, "the_cell's_moment_μB": 0, "highest_filled_orbital": {"eV": 3.39, "percent_on_the_guest": 52}, "lowest_empty_orbital": {"eV": 7.21, "percent_on_the_guest": 1}}}}, "DD-RSH-CAM": {"moments_and_shares": "Hirshfeld's and Voronoi's, in our DFT code", "nearest_atoms_of_the_replaced_atom_Å": {"Si": [1.61]}, "by_charge": {"+7": {"nearest_atoms_Å": {"O": [1.79, 1.87, 1.9]}, "guest_off_its_site_Å": 1.58, "largest_move_of_a_host_atom_Å": 1.88, "the_cell's_moment_μB": 0, "highest_filled_orbital": {"eV": 0.04, "percent_on_the_guest": 0}, "lowest_empty_orbital": {"eV": 7.3, "percent_on_the_guest": 26}}, "+5": {"nearest_atoms_Å": {"O": [1.85]}, "guest_off_its_site_Å": 1.43, "largest_move_of_a_host_atom_Å": 1.54, "the_cell's_moment_μB": 0, "highest_filled_orbital": {"eV": -0.04, "percent_on_the_guest": 0}, "lowest_empty_orbital": {"eV": 7.37, "percent_on_the_guest": 32}}, "+3": {"guest_off_its_site_Å": 1.18, "largest_move_of_a_host_atom_Å": 0.51, "the_cell's_moment_μB": 0, "highest_filled_orbital": {"eV": 1.55, "percent_on_the_guest": 37}, "lowest_empty_orbital": {"eV": 6.72, "percent_on_the_guest": 39}}, "+1": {"nearest_atoms_Å": {"O": [1.9], "Si": [2.18]}, "guest_off_its_site_Å": 0.81, "largest_move_of_a_host_atom_Å": 0.67, "the_cell's_moment_μB": 0, "highest_filled_orbital": {"eV": 2.95, "percent_on_the_guest": 50}, "lowest_empty_orbital": {"eV": 7.14, "percent_on_the_guest": 35}}, "0": {"nearest_atoms_Å": {"Si": [2.11], "Hf": [2.43, 2.57]}, "guest_off_its_site_Å": 0.25, "largest_move_of_a_host_atom_Å": 0.49, "the_cell's_moment_μB": 1, "moment_on_the_guest_μB": 0.64, "highest_filled_orbital": {"eV": 3.1, "percent_on_the_guest": 50}, "lowest_empty_orbital": {"eV": 6.35, "percent_on_the_guest": 56}}, "-1": {"nearest_atoms_Å": {"Si": [2.08], "Hf": [2.41, 2.56]}, "guest_off_its_site_Å": 0.61, "largest_move_of_a_host_atom_Å": 0.47, "the_cell's_moment_μB": 0, "highest_filled_orbital": {"eV": 3.99, "percent_on_the_guest": 54}, "lowest_empty_orbital": {"eV": 8.85, "percent_on_the_guest": 1}}}}}, "structure": {"host": {"relaxed_in": "r²SCAN", "relaxed_by": "our DFT code", "origin_choice": 2, "cell": {"a": 6.581, "c": 5.971}, "sites": [["Hf", "4a", 0, 0.75, 0.125], ["Si", "4b", 0, 0.25, 0.375], ["O", "16h", 0, 0.0654, 0.1948]], "starting_structure": "a measured one from the Crystallography Open Database"}, "defect_in_r²SCAN": {"supercell_vectors_Å": [[6.581, -6.581, 5.971], [6.581, 6.581, 5.971], [-6.581, -6.581, 5.971]], "the_16_nearest_atoms_from_the_guest_by_charge_Å": {"+7": [["O", 1.59, -0.04, -0.72], ["O", 0.25, 1.16, 1.38], ["O", -1.79, 0.18, 0.39], ["O", -0.44, 1.3, -1.25], ["O", -0.46, -1.52, -1.04], ["O", 0.32, -1.49, 1.19], ["Si", -1.96, 1.6, -0.6], ["Hf", 1.82, -2.13, -0.69], ["Hf", -1.94, -2.0, 1.01], ["Si", 1.63, 2.13, 1.31], ["Hf", 1.7, 1.66, -2.12], ["O", 1.7, 2.71, -0.17], ["Si", -1.8, -1.77, -2.1], ["O", -1.75, -0.63, 2.77], ["Si", 1.55, -1.81, 2.37], ["O", -1.98, 2.67, 0.56]], "+5": [["O", -0.1, 1.03, 1.35], ["O", -1.83, 0.03, -0.2], ["O", -0.11, -1.73, 0.79], ["O", -0.84, 1.32, -2.23], ["O", -0.89, -2.06, -1.57], ["Si", -2.12, 1.37, -1.25], ["O", 1.17, 2.49, -0.71], ["Hf", 1.25, -2.24, -1.3], ["Si", 1.21, -2.03, 1.83], ["O", 2.46, 1.25, 1.38], ["O", 2.3, -2.0, 0.63], ["Hf", -2.26, -2.17, 0.33], ["Si", 1.76, 2.53, 0.78], ["Hf", -2.21, 1.32, 1.9], ["O", -2.21, -0.8, 2.18], ["O", -2.16, 2.46, -0.07]], "+3": [["O", -1.84, 0.21, 0.24], ["O", -0.22, -1.5, 1.23], ["Si", 0.95, 1.84, 0.97], ["O", -0.8, 1.42, -1.64], ["O", -1.01, -2.02, -1.15], ["Hf", 1.17, -2.07, -0.94], ["Si", -2.18, 1.56, -0.76], ["O", -0.22, 1.92, 2.06], ["O", 1.1, -0.58, -2.65], ["O", 1.16, 2.68, -0.38], ["O", 2.2, -1.74, 1.07], ["Si", 1.1, -1.71, 2.26], ["Hf", 1.16, 1.6, -2.4], ["Hf", -2.35, -1.94, 0.77], ["O", 2.24, 1.56, 1.87], ["O", -2.26, 2.66, 0.39]], "+2": [["O", -1.87, 0.15, 0.21], ["Si", 0.79, 1.8, 1.0], ["O", -0.42, -2.04, 1.28], ["Hf", 0.94, -2.19, -0.82], ["O", -1.19, -2.11, -1.13], ["O", -1.17, 1.57, -1.84], ["O", -0.4, 1.84, 2.09], ["O", 0.88, -0.68, -2.61], ["O", 0.96, 2.68, -0.32], ["Si", -2.36, 1.49, -0.75], ["Hf", 0.89, 1.48, -2.34], ["O", 2.03, -1.87, 1.15], ["Si", 0.86, -1.89, 2.29], ["O", 2.07, 1.52, 1.92], ["Hf", -2.46, -2.03, 0.8], ["O", 0.84, -0.63, 3.31]], "+1": [["O", -1.92, 0.1, 0.32], ["Si", 0.72, 1.7, 1.15], ["Hf", 0.83, -2.27, -0.63], ["Hf", 0.73, 1.37, -2.15], ["O", -1.28, -2.19, -0.98], ["O", 0.81, -0.79, -2.5], ["O", -0.52, -2.28, 1.45], ["O", -1.35, 1.63, -1.76], ["O", 0.9, 2.68, -0.11], ["O", -0.48, 1.76, 2.23], ["Si", -2.46, 1.42, -0.61], ["O", 1.94, -2.0, 1.32], ["Si", 0.74, -2.0, 2.42], ["O", 1.99, 1.47, 2.1], ["Hf", -2.51, -2.09, 0.94], ["O", 2.76, 1.27, -1.59]], "0": [["Si", 0.25, 1.74, 1.15], ["Hf", 0.31, -2.31, -0.68], ["Hf", 0.25, 1.36, -2.18], ["O", 0.28, -0.79, -2.56], ["O", 0.34, 2.72, -0.11], ["O", -1.01, -2.24, 1.41], ["O", -1.85, 1.43, -1.7], ["O", 1.48, -2.13, 1.34], ["O", -1.79, -2.1, -0.99], ["O", -0.98, 1.73, 2.19], ["O", -2.94, 0.11, 0.51], ["O", 1.5, 1.59, 2.15], ["O", 2.3, 1.32, -1.65], ["Si", 0.25, -2.01, 2.4], ["O", 2.34, -2.01, -0.99], ["Si", -3.02, 1.34, -0.57]], "-1": [["Si", 0.63, 1.64, 1.11], ["Hf", 0.72, -2.2, -0.66], ["Hf", 0.61, 1.35, -2.11], ["O", 0.69, -0.77, -2.55], ["O", -1.54, 1.54, -1.76], ["O", -1.44, -2.19, -0.99], ["O", -0.65, -2.3, 1.46], ["O", 0.76, 2.73, -0.09], ["O", -2.82, 0.13, 0.52], ["O", -0.57, 1.76, 2.22], ["Si", -2.65, 1.35, -0.57], ["O", 1.85, -2.07, 1.33], ["Si", 0.62, -1.99, 2.39], ["O", 1.88, 1.54, 2.14], ["Hf", -2.62, -1.98, 0.92], ["O", 2.69, 1.33, -1.66]]}}}, "notes": {"on all the methods": ["Charges from +7 to −1 were calculated, in a supercell of 96 atoms whose images lie 11.1 Å apart. There, at one mean-value k-point, away from Γ, VASP relaxed 161 defect structures with PBEsol, and then, with r²SCAN, the best at each charge that the defect held. A relaxation stops, often at its first step in the second functional, once it is predicted to gain under 4 meV more in the first or 8 meV in the second (16 after its first step), and that gain is counted. One that runs out of steps may have up to 50 meV left. The size correction (after Kumagai and Oba) uses a static permittivity of 11.6. Of the structures in PBEsol, 88 began from random distortions, at charges of +7, +5, +4, +3, +2, +1, 0 and −1, and 13 of these came to no usable end. Where PBEsol left other forms near the best there, the lowest few were relaxed in r²SCAN too. Last, 17 in PBEsol began from the best structure of a nearby charge. That stage found no clearly lower state that is counted. Since the first supercell's size can decide between close structures, seven more of them, at charges of +5, +3, 0 and −1, were relaxed in r²SCAN in a larger one too. So were two that came of relaxing a winner's structure at a nearby charge in the first supercell, at charges of +4 and +3. For the charge +5 such a structure lies 0.37 eV (5% of HSE06's gap) below the earlier choice there, and about level with it in the first supercell. It takes that one's place in both cells. For the charge +4 such a structure lies 0.42 eV (6% of HSE06's gap) below the earlier choice there, and 0.68 eV below it in the first supercell. It began from a structure that had won at +5, and takes the earlier one's place in both cells. Unless it was supplied later, a structure that was replaced didn't go on to the hybrids, in which it could be the lower. After all that, one more structure was supplied, since other runs of ours suggested a lower state or a further stable charge. At +7 there was one that we had relaxed from the same defect's structure in a like crystal. That one was relaxed in r²SCAN in the first supercell and, if it was sound there, in the larger one, which decides. That lowered r²SCAN's own state by 1.16 eV at +7. No such find was supplied at other charges, whose changes in the larger supercell stay as they were.", "Only the nearest neighbours are listed, so longer bonds may be left out.", "Every value leaves out spin–orbit coupling, which in r²SCAN hardly changes the host's gap.", "The host was relaxed with its symmetry kept. On a coarser k-mesh that both codes took, VASP's gap with the supercell's PAW files differs from our DFT code's in HSE06 by −0.108 eV (−1.5%), and in DD-RSH-CAM by −0.195 eV (−2.2%). The conduction-band bottom is set by our DFT code's gap, so depths below it from VASP's cells would change by as much against VASP's own.", "DD-RSH-CAM's share of exact exchange comes from the electronic permittivity in r²SCAN, and wasn't made self-consistent. Fitted to the screening in the random-phase approximation on r²SCAN's bands, its inverse range is 1.49 Å⁻¹.", "The search can still miss a lower structure. In 91 settled defects of a random sample, twelve further random starting structures at each charge that they held lowered the least energy at some Fermi level by over 0.1 eV in 11, in r²SCAN's first supercell. The median of those falls was 0.4 eV (17% of the gap), and the largest 1.9 eV. Counting unstable charges too, 27 of 424 states fell by over 0.1 eV. This record's values include no such further random structures.", "To scale any error here, 0.1 eV is 1.4% of this crystal's gap in HSE06. The tests and other runs of ours that the methods' notes cite mostly used earlier builds of the programs."], "on r²SCAN": ["Aligned by the mean electrostatic potential, HSE06's valence-band top lies 0.82 eV below r²SCAN's, and its conduction-band bottom 0.48 eV above r²SCAN's, whose gap is 5.95 eV with the supercell's settings. Unless it is said below, a deep level stays put while those edges move, so its depth changes by that edge's shift.", "With r²SCAN, VASP also relaxed the states that are stable or nearly so in a larger supercell, of 252 atoms whose images lie 14.5 Å apart, and corrected them likewise. That changed their energies by +0.18 eV at +7, −0.13 eV at +5, +0.36 eV at +4, +0.02 eV at +3, −0.02 eV at +2, −0.06 eV at +1, −0.21 eV at 0 and −0.16 eV at −1. The results include those changes, while the structures and the relaxation that follows a capture are the first cell's. Any other charge takes the change of the nearest one that was repeated, or of that one's earlier structure where the larger cell chose another. Counting from the valence-band top, and with the structures that the larger cell chose, the first cell alone gave (+7/+5) at 0.33 eV; (+5/+4) at 2.17 eV; (+4/+3) at 2.69 eV; (+3/+2) at 2.76 eV; (+2/+1) at 2.77 eV; (+1/0) at 3.35 eV; (0/−1) at 4.26 eV. A still larger cell might move (+7/+5), (+1/0) and the formation energy by up to as much again, either way.", "The level (+5/+3) takes more than one electron at once (negative U), and there the charge +4 lies 0.16 eV higher.", "At a charge of +1, it has 1 O at 1.95 Å and 1 Si at 2.17 Å, where O had 1 Si at 1.62 Å and 2 Hf at 2.12 to 2.26 Å (of which 2 Hf are now 2.50 to 2.65 Å away), and lies 0.8 Å off the site.", "Of that relaxation, 0.35 eV is the correction for the cell's size, mostly for the ions' polarisation beyond it. The motion and its forces are only those within the cell. By the forces that set off that motion, the phonons' mean energy is 61 meV, and so the Huang–Rhys factor is 17. That makes the band 0.59 eV wide at half its height in the cold, and 0.65 eV at 300 K. The two states' parabolas cross 2.6 eV up, which is the classical barrier to capture without light. Any error in HSE06's gap passes into these energies. Stiff modes rule the phonons' mean energy, so the Huang–Rhys factor is a lower bound. The hole is taken from its band's edge, though by this method it first traps itself in this crystal, by 0.36 eV, which would lower the zero-phonon line by as much. In our tests of an earlier version of this method in GaN, emission peaks were 0.15 to 0.9 eV too low, or 4 to 26% of its gap.", "That near the valence-band top, and at so high a charge, (+7/+5) may not lie in the gap at all, given the error of the correction for the cell's size. At a charge of +7 the correction for the cell's size is 6.8 eV. It takes the charge as a point, and hasn't been tested here at so high a charge, so what rests on that state is less sure than usual.", "By these runs that charge is never stable.", "O₂ is taken as no richer than at 1000 K and 1 bar, and all else is at 0 K. With the Fermi level less than 1.63 eV above the valence-band top its energy is below zero, so it would form until it had pushed the Fermi level back.", "The supercell's shape and volume were held, and the strain around this As reaches its images, so the formation energies may be too high or too low.", "The size correction reaches 6.8 eV in the first supercell, so the energy at a charge of +7, +5, +4 and +3 is less sure. The level (+7/+5) lies inside r²SCAN's own valence band, and would leave the gap if it moved with that edge to HSE06's. By this method, the last hole at a charge of +7 is bound hardly more deeply, if at all, than one that traps itself in the perfect crystal, which gains 0.36 eV with its self-interaction avoided. So it may belong or pass to the host, and that charge may not be stable. The charge +2 is stable by only 0.01 eV, which is within this method's error, so it may not be stable at all. Its structure at a charge of +7 and +5 isn't described here, and may differ by bonds that are broken or made. HSE06 often makes so wide a gap too narrow, by a few tenths of an eV or, in the widest, by over 2 eV, so levels may lie further from one edge or both than is given, and one just inside the true gap may be missed. The edges' error also passes into the formation energies of charged states, and of those with a shallow or localised carrier.", "The chemical potentials rest on energies at 0 K in r²SCAN, by our DFT code, of the elements, the host and any competing phases, each relaxed within its symmetry and searched for lower magnetic states in small cells. Those phases were picked from lists of known and predicted crystals by earlier calculations and learned potentials' estimates, so one may have been missed. Unmeasured cells that seem to be only the host with a little of the guest weren't counted.", "The formation energy depends only on the difference between the two chemical potentials, and other pairs may give the same."], "on HSE06": ["Our DFT code then relaxed the perfect cell and eleven of the defect's structures in HSE06, on the same lattice. The perfect cell's atoms moved by up to 0.01 Å, which gained 0.07 eV, and the defect's structures were given the same moves beforehand. The valence-band top and the gap of 7.24 eV are HSE06's by our DFT code for the crystal's own cell, whose atoms were relaxed likewise, but on a k-mesh and with its symmetry kept. That hardly changed the gap.", "At each structure's end our DFT code searched for a lower electronic state, with the net spin free. The atoms were held in that search, so it can miss a state that is lower only once they have moved. For the states that count it found none more than 0.03 eV lower.", "At a charge of +3 the defect was also relaxed from the structure and spin that it has in DD-RSH-CAM, which gave no clearly lower state that it holds tightly. Last, this hybrid relaxed the defect straight from each supplied structure. At +7 that gave the state that counts, whose gain on relaxing is from there.", "With r²SCAN, VASP also relaxed the states that are stable or nearly so in a larger supercell, of 252 atoms whose images lie 14.5 Å apart, and corrected them likewise. That changed their energies by +0.18 eV at +7, −0.13 eV at +5, +0.36 eV at +4, +0.02 eV at +3, −0.02 eV at +2, −0.06 eV at +1, −0.21 eV at 0 and −0.16 eV at −1. HSE06 wasn't run in that cell, and its energies at those charges are given the same changes. A still larger cell might move a level by up to as much again, either way. Any other charge takes the change of the nearest one that was repeated, or of that one's earlier structure where the larger cell chose another.", "As the Fermi level rises through the gap, the defect's charge goes from +7 to +5, then +3, then +1, then 0, then −1. (+7/+5) lies 0.27 eV above the valence-band top and 6.97 eV below the conduction-band bottom. It takes more than one electron at once, but there the charge +2 lies 0.08 eV higher, so near that a negative U isn't shown. (+1/0) lies 3.41 eV above the valence-band top and 3.84 eV below the conduction-band bottom. (0/−1) lies 4.30 eV above the valence-band top and 2.94 eV below the conduction-band bottom.", "At a charge of −1, it has 1 Si at 2.06 Å and 2 Hf at 2.43 to 2.56 Å, where O had 1 Si at 1.62 Å and 2 Hf at 2.12 to 2.26 Å, and lies 0.7 Å off the site. At a charge of 0, with one unpaired electron and 62% of the atoms' spin on one As, it has 1 Si at 2.10 Å and 2 Hf at 2.43 to 2.56 Å, where O had 1 Si at 1.62 Å and 2 Hf at 2.12 to 2.26 Å, and lies 0.3 Å off the site. At a charge of +1, it has 1 O at 1.92 Å and 1 Si at 2.17 Å, where O had 1 Si at 1.62 Å and 2 Hf at 2.12 to 2.26 Å (of which 2 Hf are now 2.50 to 2.67 Å away), and lies 0.8 Å off the site.", "The defect's own relaxation in HSE06 gained 0.04 eV at +7, 0.05 eV at +6, 0.05 eV at +5, 0.04 eV at +4, 0.04 eV at +3, 0.03 eV at +2, 0.03 eV at +1, 0.03 eV at 0 and 0.02 eV at −1.", "At a charge of −1 the defect can capture a hole from the valence-band top, which frees 4.30 eV. The atoms then move, by 4.4 amu^½ Å in mass-weighted distance, and give 1.07 eV to phonons, so the emission peaks at 3.23 eV. Of that relaxation, 0.36 eV is the correction for the cell's size, mostly for the ions' polarisation beyond it. The motion and its forces are only those within the cell. By the forces that set off that motion, the phonons' mean energy is 65 meV. That makes the band 0.62 eV wide at half its height in the cold, and 0.67 eV at 300 K. The two states' parabolas cross 2.4 eV up, which is the classical barrier to capture without light. Any error in HSE06's gap passes into these energies. Stiff modes rule the phonons' mean energy, and far softer ones the atoms' motion, so that Huang–Rhys factor can't be trusted. This hybrid's light, as it's calculated here, wasn't checked against measurement.", "That near the valence-band top, and at so high a charge, (+7/+5) may not lie in the gap at all, given the error of the correction for the cell's size. At a charge of +7 the correction for the cell's size is 5.5 eV. It takes the charge as a point, and hasn't been tested here at so high a charge, so what rests on that state is less sure than usual.", "In the study in r²SCAN, the last hole at a charge of +7 is bound hardly more deeply, if at all, than one that traps itself in the perfect crystal, which gains 0.36 eV with its self-interaction avoided. So it may belong or pass to the host, and that charge may not be stable. HSE06 often makes so wide a gap too narrow, by a few tenths of an eV or, in the widest, by over 2 eV, so levels may lie further from one edge or both than is given, and one just inside the true gap may be missed."], "on DD-RSH-CAM": ["Our DFT code then relaxed the perfect cell and eleven of the defect's structures in DD-RSH-CAM, on the same lattice. The perfect cell's atoms moved by up to 0.01 Å, which gained 0.30 eV, and the defect's structures were given the same moves beforehand. The valence-band top and the gap of 8.89 eV are DD-RSH-CAM's by our DFT code for the crystal's own cell, whose atoms were relaxed likewise, but on a k-mesh and with its symmetry kept. That narrowed the gap by 0.03 eV. DD-RSH-CAM's share of exact exchange falls from 100% at short range to 27% at long range, which is the inverse of the crystal's electronic permittivity, and is half way between at 0.3 Å. Where a band edge is made of d levels whose shell isn't full, DD-RSH-CAM's gap can be far too wide: by 1 to 3 eV in the monoxides from MnO to NiO (Liu et al., 2020, J. Phys.: Condens. Matter 32, 015502). In our tests it is 0.7 eV too wide in TiO₂, whose shell is empty, and in LiCoO₂, whose cobalt has no moment, it is 6.5 eV where HSE06 gives 4.2.", "At each structure's end our DFT code searched for a lower electronic state, with the net spin free. The atoms were held in that search, so it can miss a state that is lower only once they have moved. For the states that count it found none more than 0.03 eV lower.", "At a charge of +3 the defect was also relaxed from the structure and spin that it has in HSE06, which gave no clearly lower state that it holds tightly. Last, this hybrid relaxed the defect straight from each supplied structure. At +7 that gave the state that counts, whose gain on relaxing is from there.", "With r²SCAN, VASP also relaxed the states that are stable or nearly so in a larger supercell, of 252 atoms whose images lie 14.5 Å apart, and corrected them likewise. That changed their energies by +0.18 eV at +7, −0.13 eV at +5, +0.36 eV at +4, +0.02 eV at +3, −0.02 eV at +2, −0.06 eV at +1, −0.21 eV at 0 and −0.16 eV at −1. DD-RSH-CAM wasn't run in that cell, and its energies at those charges are given the same changes. A still larger cell might move a level by up to as much again, either way. Any other charge takes the change of the nearest one that was repeated, or of that one's earlier structure where the larger cell chose another.", "As the Fermi level rises through the gap, the defect's charge goes from +7 to +5, then +3, then +1, then 0, then −1. (+7/+5) lies 1.48 eV above the valence-band top and 7.41 eV below the conduction-band bottom. It takes more than one electron at once (negative U), and there the charge +4 lies 0.35 eV higher. (+3/+1) lies 3.89 eV above the valence-band top and 5.00 eV below the conduction-band bottom. It takes more than one electron at once (negative U), and there the charge +2 lies 0.13 eV higher. (+1/0) lies 4.42 eV above the valence-band top and 4.48 eV below the conduction-band bottom. (0/−1) lies 5.43 eV above the valence-band top and 3.47 eV below the conduction-band bottom.", "That puts (+7/+5) 7.07 eV, (+5/+3) 4.74 eV, (+3/+2) 4.52 eV, (+2/+1) 4.51 eV, (+1/0) 4.04 eV and (0/−1) 2.94 eV below HSE06's conduction-band bottom.", "At a charge of −1, it has 1 Si at 2.08 Å and 2 Hf at 2.41 to 2.56 Å, where O had 1 Si at 1.61 Å and 2 Hf at 2.13 to 2.26 Å, and lies 0.6 Å off the site. At a charge of 0, with one unpaired electron and 64% of the atoms' spin on one As, it has 1 Si at 2.11 Å and 2 Hf at 2.43 to 2.57 Å, where O had 1 Si at 1.61 Å and 2 Hf at 2.13 to 2.26 Å, and lies 0.3 Å off the site.", "The defect's own relaxation in DD-RSH-CAM gained 0.15 eV at +7, 0.16 eV at +6, 0.13 eV at +5, 0.10 eV at +4, 0.14 eV at +3, 0.06 eV at +2, 0.05 eV at +1, 0.04 eV at 0 and 0.03 eV at −1.", "At a charge of −1 the defect can capture a hole from the valence-band top, which frees 5.43 eV. The atoms then move, by 4.2 amu^½ Å in mass-weighted distance, and give 1.09 eV to phonons, so the emission peaks at 4.33 eV. Of that relaxation, 0.36 eV is the correction for the cell's size, mostly for the ions' polarisation beyond it. The motion and its forces are only those within the cell. By the forces that set off that motion, the phonons' mean energy is 67 meV, and so the Huang–Rhys factor is 16. That makes the band 0.63 eV wide at half its height in the cold, and 0.69 eV at 300 K. The two states' parabolas cross 4.3 eV up, which is the classical barrier to capture without light. Any error in DD-RSH-CAM's gap passes into these energies. Stiff modes rule the phonons' mean energy, so the Huang–Rhys factor is a lower bound. This hybrid's light, as it's calculated here, wasn't checked against measurement.", "At a charge of +7 the correction for the cell's size is 5.5 eV. It takes the charge as a point, and hasn't been tested here at so high a charge, so what rests on that state is less sure than usual.", "In the study in r²SCAN, the last hole at a charge of +7 is bound hardly more deeply, if at all, than one that traps itself in the perfect crystal, which gains 0.36 eV with its self-interaction avoided. So it may belong or pass to the host, and that charge may not be stable."]}, "run_times": ["HSE06 single point, with a search for lower states, in our DFT code, 2 runs (96 atoms): 658 to 1,868 s each on 8 vCPUs (AMD EPYC, Intel Xeon).", "HSE06 relaxation, with a search for lower states, in our DFT code, 12 runs (96 atoms): 410 to 1,999 s each on 8 vCPUs (AMD EPYC, Intel Xeon).", "HSE06 band edges of the host in our DFT code (12 atoms): 18 s on 16 vCPUs (AMD EPYC).", "HSE06 relaxation of the host's own cell in our DFT code (12 atoms): 39 s on 8 vCPUs (AMD EPYC).", "HSE06 band edges of the host in our DFT code (12 atoms): 88 s on 8 vCPUs (Intel Xeon).", "DD-RSH-CAM single point, with a search for lower states, in our DFT code, 2 runs (96 atoms): 839 to 2,209 s each on 8 vCPUs (AMD EPYC, Intel Xeon).", "DD-RSH-CAM relaxation, with a search for lower states, in our DFT code, 12 runs (96 atoms): 620 to 6,780 s each on 8 vCPUs (AMD EPYC, Intel Xeon).", "DD-RSH-CAM band edges of the host in our DFT code (12 atoms): 33 s on 16 vCPUs (AMD EPYC).", "DD-RSH-CAM relaxation of the host's own cell in our DFT code (12 atoms): 637 s on 8 vCPUs (Intel Xeon).", "DD-RSH-CAM band edges of the host in our DFT code (12 atoms): 148 s on 8 vCPUs (Intel Xeon).", "HSE06 single point of a reference in our DFT code, 2 runs (2 atoms): 10 to 57 s each on 8 vCPUs (AMD EPYC).", "r²SCAN single point, with a search for lower states, in our DFT code, 8 runs (96 atoms): 58 to 317 s each on 8 vCPUs (AMD EPYC, Intel Xeon).", "r²SCAN single point of a reference in our DFT code, 2 runs (2 atoms): 6 to 9 s each on 8 vCPUs (AMD EPYC).", "G₀W₀ of the host in our DFT code (12 atoms): 10 s on 16 vCPUs (AMD EPYC).", "G₀W₀ of a doped supercell in our DFT code, 4 runs (96 atoms): 119 to 344 s each on 16 vCPUs (AMD EPYC, Intel Xeon)."]}